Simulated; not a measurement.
{"film": "amorphous Ga₂O₃", "defect": "an oxygen vacancy", "method": "Plane-wave PAW DFT in VASP 6.6.1, with the potentials In_d, Ga_d_GW, Zn, O and H, at 450 eV, in a periodic amorphous cell of about 72 metal atoms, made self-consistent at the one k-point (¼, ¼, ¼). Each run begins with a rough one in PBEsol, which in a charged cell gives a BRMIX warning, as it starts from neutral atoms. Every run is a single point at a structure that r²SCAN relaxed in our DFT code, in a cell that a learned potential had quenched. A defect's structure is a minimum from a search about one site. It needn't be the lowest there, nor its charge the stable one. The cell has one defect for about 100 O, and a uniform background cancels any charge. Its O are matched to the perfect film's by the least movement, which also names any vacant site, and a distance from the defect is from the nearest of that site and its H. The O K edge is the absorption of X-rays by one O's 1s electron, in the dipole approximation, as the mean of three polarisations. The cell is made self-consistent, without spin, with a whole 1s electron or half of one taken from that O and from the cell, in the meta-GGA r²SCAN or LAK. With that density held, the empty levels are found at four special k-points. A line's energy is its level, plus the cost in total energy of the whole hole in the same functional, plus one constant for each method, which puts crystalline ZnO's highest peak at 537.6 eV, the median of seven published spectra, which span 1.1 eV. Lines are Gaussians, 1 eV wide at half height, and there are no vibrations or excitations of a second electron. Everything is for 528 to 548 eV. The edge is where the cross-section first reaches 0.25 Mb, the mean energy is weighted by it, and a peak is a maximum that stands out by 3% of the highest. An initial-state shift is the depth of r²SCAN's 1s level with no hole, less the mean in the perfect cell. For that, the levels of the half of the atoms that lie furthest from the defect are aligned with the perfect cell's. The O is the hydroxyl's, or at a vacancy the one within 4 Å whose level the vacancy changes most, up or down. It's compared with the O at the same site of the perfect film. A film's spectrum would be the mean over all its O. In, Ga and Zn count as bonded to O within 2.65, 2.35 and 2.5 Å, and to H within 2.45, 2.2 and 2.25, and H to O within 1.3.", "film's_making": "The film is modelled by 8 cubic, periodic and stoichiometric cells of 180 atoms, with no surface and no hydrogen of their own. A learned potential cooled each from a melt, at 10 K/ps from 1,900 to 700 K, at no pressure. r²SCAN relaxed the cells to zero pressure, though a cube keeps a shear stress of about 1 GPa, and aged them: it put a vacancy (neutral, and +2) or a proton at each O, or a hydride beside each metal atom, relaxed, undid that and relaxed again, and kept any form that was over 0.04 eV lower with no O–O or metal–metal bond. A wider search can still find lower ones. A sputtered or ALD film isn't made so, and its structure may differ.", "known_errors": "At three sites in r²SCAN with a whole hole, a 3×3×3 mesh in place of the four k-points changed the cross-section by 1% on average, and moved the edge and peaks by at most 0.1 eV, though a faint peak can come or go. No larger cell was tried, and no second code has repeated a spectrum.", "lab_check": "Six measured peaks of crystalline β-Ga₂O₃, In₂O₃ and Mg(OH)₂ were compared with our nearest ones. On the scale that we had fixed beforehand, from the highest peaks of ZnO and MgO, r²SCAN's with a whole hole were 1.0 eV off on average, or 30% of the peaks' spacing, which misses our bar of 15%. That matched different peaks of MgO, so after seeing the spectra we set the scale here on ZnO alone. On it the miss is 0.5 eV (15%) with a whole hole in either functional, which is no fresh test. Half a hole does as well on the oxides, but gives no separate first peak in the hydroxide. The heights weren't checked, and we found no measured spectrum of a film like these or of a defect.", "series": "O K edges: oxygen vacancies in amorphous Ga₂O₃", "cell": {"name": "cell 4, site 104", "atoms_with_no_defect": "Ga72 O108", "side_Å": 12.82, "film's_density_g/cm³": 5.26}, "charge": "0", "metals_about_the_vacant_site_in_the_perfect_film": "Ga3", "atoms_within_4_Å_of_the_defect_or_described_below,_by_their_numbers_in_this_cell,_xyz_in_Å": "the vacant site: 0.00 0.00 0.00; Ga 65: 0.11 1.56 0.29; Ga 32: -0.87 -0.53 1.24; Ga 26: 1.08 -1.36 -0.85; O 94: -0.23 -2.17 0.41; O 80: 0.88 -0.31 -2.44; O 158: -0.20 2.19 -1.54; O 83: 1.94 2.11 0.40; O 129: 2.22 -0.81 1.76; O 77: -1.59 -1.56 -2.05; O 147: -2.68 -0.89 1.18; O 138: 2.83 -0.80 -0.85; O 154: 0.73 1.32 2.74; O 116: -0.33 -1.36 2.91; O 86: -0.78 2.92 1.18; Ga 52: 2.93 0.85 1.40; O 117: 0.82 -3.01 -1.59; Ga 50: -1.10 -3.14 -1.23; O 156: -3.14 1.28 -1.05; Ga 18: -3.00 -0.34 -1.99; Ga 54: 1.12 -0.32 3.48; Ga 21: -0.57 -0.86 -3.52; Ga 71: -2.00 2.60 -1.85; Ga 36: 0.01 -3.28 2.03; Ga 51: 2.94 -0.09 -2.57; Ga 40: 0.99 2.32 -3.02; O 144: -2.08 0.53 -3.37", "about_this_form": ["The perfect film here is a lower form of the cell, to which the search for this defect led."], "O": "atom 94", "is": "the most changed O within 4 Å", "neighbours_(and_how_many_O_each_metal_has)": "Ga at 1.95 Å (3 O), Ga at 1.97 Å (5 O), Ga at 2.00 Å (4 O), Ga at 2.10 Å (5 O)", "from_the_defect_Å": 2.22, "in_the_perfect_film": "Ga at 1.86 Å (5 O), Ga at 1.88 Å (4 O), Ga at 1.90 Å (5 O)", "moved_from_there_Å": 0.54, "initial-state_shift_in_r²SCAN_eV": 1.0, "of_which_the_change_from_the_perfect_film_eV": 0.97, "absorption_in_the_perfect_film": {"cross-section_in_Mb_at_every_0.5_eV_from_528_eV": {"r²SCAN, whole hole": "0.00 0.00 0.00 0.00 0.00 0.00 0.00 0.00 0.01 0.06 0.22 0.47 0.72 0.85 0.81 0.81 0.90 1.13 1.38 1.27 0.97 0.76 0.73 0.76 0.67 0.51 0.49 0.58 0.58 0.49 0.45 0.42 0.34 0.31 0.34 0.37 0.35 0.34 0.37 0.40 0.40", "r²SCAN, half a hole": "0.00 0.00 0.00 0.00 0.00 0.00 0.00 0.01 0.04 0.11 0.21 0.35 0.57 0.70 0.64 0.55 0.62 0.94 1.37 1.50 1.25 1.04 1.06 1.13 0.93 0.70 0.71 0.77 0.72 0.67 0.62 0.50 0.40 0.41 0.44 0.43 0.40 0.42 0.46 0.47 0.48", "LAK, whole hole": "0.00 0.00 0.00 0.00 0.00 0.00 0.00 0.00 0.02 0.08 0.25 0.49 0.69 0.78 0.77 0.82 0.93 1.15 1.31 1.15 0.88 0.72 0.69 0.72 0.66 0.51 0.49 0.58 0.57 0.48 0.44 0.41 0.34 0.30 0.33 0.36 0.35 0.33 0.35 0.38 0.39"}, "peaks_in_eV_(and_Mb)": {"r²SCAN, whole hole": "534.5 (0.85), 537.1 (1.39), 541.7 (0.60)", "r²SCAN, half a hole": "534.5 (0.70), 537.3 (1.51), 539.4 (1.14), 541.5 (0.77), 545.1 (0.45)", "LAK, whole hole": "537.0 (1.31), 541.7 (0.59)"}, "edge_eV": {"r²SCAN, whole hole": 533.07, "r²SCAN, half a hole": 533.16, "LAK, whole hole": 532.99}, "mean_energy_eV": {"r²SCAN, whole hole": 539.16, "r²SCAN, half a hole": 539.7, "LAK, whole hole": 539.15}}, "absorption_with_the_defect": {"cross-section_in_Mb_at_every_0.5_eV_from_528_eV": {"r²SCAN, whole hole": "0.00 0.00 0.00 0.00 0.00 0.00 0.00 0.02 0.18 0.46 0.53 0.55 0.90 1.10 0.91 0.91 1.06 0.90 0.70 0.69 0.74 0.68 0.60 0.56 0.58 0.58 0.61 0.66 0.61 0.48 0.43 0.45 0.43 0.39 0.38 0.37 0.36 0.37 0.39 0.42 0.42", "r²SCAN, half a hole": "0.00 0.00 0.00 0.00 0.00 0.00 0.00 0.04 0.25 0.52 0.47 0.49 0.85 1.07 0.94 0.94 1.10 1.05 0.95 0.97 0.89 0.74 0.69 0.72 0.72 0.69 0.75 0.86 0.77 0.60 0.59 0.57 0.51 0.47 0.44 0.42 0.42 0.44 0.47 0.50 0.50", "LAK, whole hole": "0.00 0.00 0.00 0.00 0.00 0.00 0.00 0.04 0.24 0.49 0.51 0.55 0.90 0.99 0.85 0.93 1.04 0.85 0.65 0.65 0.70 0.64 0.57 0.55 0.56 0.57 0.58 0.63 0.60 0.46 0.41 0.44 0.42 0.39 0.38 0.37 0.36 0.36 0.38 0.40 0.41"}, "peaks_in_eV_(and_Mb)": {"r²SCAN, whole hole": "534.4 (1.11), 536.0 (1.06), 538.0 (0.74), 541.6 (0.66)", "r²SCAN, half a hole": "532.6 (0.54), 534.5 (1.07), 536.1 (1.11), 539.8 (0.73), 541.5 (0.86)", "LAK, whole hole": "534.3 (1.01), 535.9 (1.05), 538.0 (0.70), 541.6 (0.64)"}, "edge_eV": {"r²SCAN, whole hole": 532.13, "r²SCAN, half a hole": 531.99, "LAK, whole hole": 532.02}, "mean_energy_eV": {"r²SCAN, whole hole": 538.95, "r²SCAN, half a hole": 539.21, "LAK, whole hole": 538.93}}, "change_from_the_perfect_film_eV": {"edge": {"r²SCAN, whole hole": -0.94, "r²SCAN, half a hole": -1.16, "LAK, whole hole": -0.98}, "mean energy": {"r²SCAN, whole hole": -0.21, "r²SCAN, half a hole": -0.49, "LAK, whole hole": -0.23}}, "run_times": ["r²SCAN ground state, with core levels and field gradients, in VASP, 2 runs (179 to 180 atoms): 549 to 556 s each on 16 vCPUs (AMD EPYC).", "r²SCAN single point with a core hole, and its absorption at that density, in VASP, 2 runs (179 to 180 atoms): 1,916 to 2,291 s each on 16 vCPUs (AMD EPYC, Intel Xeon).", "r²SCAN single point with half a core hole, and its absorption at that density, in VASP, 2 runs (179 to 180 atoms): 1,827 to 2,577 s each on 16 vCPUs (Intel Xeon).", "LAK single point with a core hole, and its absorption at that density, in VASP, 2 runs (179 to 180 atoms): 2,557 to 2,673 s each on 16 vCPUs (AMD EPYC).", "LAK ground state, with core levels and field gradients, in VASP, 2 runs (179 to 180 atoms): 570 to 799 s each on 16 vCPUs (Intel Xeon)."]}